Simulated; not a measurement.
{"formula": "LiCuVO4", "space_group": "Imma", "property": "the electronic and static permittivities, Born charges and optical vibrations at Γ", "method": {"name": "the dielectric response, starting from the crystal as relaxed in r²SCANh", "program": "our DFT code", "run_in": "r²SCAN, with HSE06's ε∞", "as_run": ["A magnet's response isn't set up here in r²SCANh, so the crystal was relaxed again in r²SCAN. Its cell is then 0.6% larger, and its gap on the k-mesh is 1.09 eV."], "in_general": "Perturbation theory gives the electronic permittivity and, except in most magnets, the Born charges. Where it can't take the ground state's functional, another stands in. Harmonic vibrations give the ions' part. Against measurements, r²SCAN's electronic permittivity was typically 5% off (HSE06's 2%), at worst 31% high or 66% low, and the top frequency 3%. Across 120 crystals, r²SCAN's static permittivity was typically 4% off below 20, and 21% above. Our DFT code gives the electrons' response and force constants. A repeat uses VASP. Our own scripts take slopes where runs give only forces or Berry phases, impose symmetry and sum rules, find the modes, and apply Gonze and Lee's formulas.", "caveats": ["Our DFT code calculated the vibrations at Γ and the Born charges in r²SCAN, from the forces and the Berry phases with atoms moved, for the relaxed crystal, in its magnetic order and averaged over that order's domains. Perturbation theory here doesn't take that functional with spin, so the electronic permittivity is HSE06's, on the same structure. In our tests HSE06's electronic permittivity was 5% below the measured one in MnO, and 7 to 25% below PBEsol+U's in four oxides."]}, "notes": ["A magnet's response isn't set up here in r²SCANh, so the crystal was relaxed again in r²SCAN. Its cell is then 0.6% larger, and its gap on the k-mesh is 1.09 eV.", "Our DFT code calculated the vibrations at Γ and the Born charges in r²SCAN, from the forces and the Berry phases with atoms moved, for the relaxed crystal, in its magnetic order and averaged over that order's domains. Perturbation theory here doesn't take that functional with spin, so the electronic permittivity is HSE06's, on the same structure. In our tests HSE06's electronic permittivity was 5% below the measured one in MnO, and 7 to 25% below PBEsol+U's in four oxides."], "values": {"electronic_permittivity": "4.23 (in HSE06, on the structure from r²SCAN)", "static_permittivity": 11.8, "refractive_index": "2.057 (in HSE06, on the structure from r²SCAN)", "birefringence": "0.214 (in HSE06, on the structure from r²SCAN)", "lowest_optical_vibration_at_Γ_in_cm⁻¹": "108 (in r²SCAN)", "highest_vibration_at_Γ_without_the_longitudinal_shift_in_cm⁻¹": "889 (in r²SCAN)", "highest_vibration_at_Γ_with_the_longitudinal_shift_in_cm⁻¹": 963}, "structure": {"cell": {"a": 5.618, "b": 5.734, "c": 8.753}, "sites": [["Li", "4c", 0.25, 0.25, 0.25], ["Cu", "4a", 0, 0, 0], ["V", "4e", 0, 0.25, 0.6165], ["O", "8h", 0, 0.0148, 0.7265], ["O", "8i", 0.237, 0.25, -0.0016]], "relaxed_in": "r²SCANh", "starting_structure": "a measured one from the Crystallography Open Database"}, "notes_on_the_results": {"notes": ["Electronic permittivity ε∞, with the ions held: 4.72 along a, 4.15 along b and 3.83 along c, with a mean of 4.23. Well below the gap and above the vibrations, the mean gives a refractive index of 2.057, and the birefringence is 0.214.", "Born charges in e, as means over directions: Li +1.35 (principal values +0.89, +1.49 and +1.66), Cu +2.14 (principal values +1.28, +2.43 and +2.70), V +3.88 (principal values +3.29, +3.34 and +5.02), O1 −1.62 (principal values −2.97, −0.96 and −0.93), O2 −2.06 (principal values −3.93, −1.36 and −0.90).", "Static permittivity, with the ions free and the cell held: 11.0 along a, 9.74 along b and 14.7 along c, with a mean of 11.8. Of the 7.57 that the ions add to the mean, 1.87 comes from the vibration at 145 cm⁻¹ (kinetic energy 60% Cu, 21% O and 17% V), 1.26 from that at 629 cm⁻¹ (67% O and 32% V) and 1.17 from that at 329 cm⁻¹ (88% Li). The polar vibrations' mean frequency, weighted by what each adds and taken over inverse squares, is 233 cm⁻¹.", "Optical vibrations at Γ, without the longitudinal shift, run from 108 to 889 cm⁻¹, and number 39. The lowest one's kinetic energy is 97% Cu, and the highest one's 86% O and 14% V. With the field that a long polar wave brings, the highest frequency in any direction is 963 cm⁻¹, and that vibration's kinetic energy is 67% O and 32% V.", "For comparison, the crystal was relaxed again and calculated wholly in PBEsol, with a U of 7 eV on Cu and 2.4 eV on V. Its volume there is 0.1% larger. That gives a mean electronic permittivity of 5.06 and a static one of 13.1, with the lowest vibration at 102 cm⁻¹."]}, "run_times": {"this_calculation": ["Our DFT code, r²SCAN relaxation (28 atoms, 32 k-points, spin-polarised, 6 steps): 15 s on 16 vCPUs (AMD EPYC).", "Our DFT code, r²SCAN single point (28 atoms, 160 k-points, spin-polarised): 37 s on 16 vCPUs (Intel Xeon).", "Our DFT code, r²SCAN single point with band energies, 2 runs (28 atoms, 160 k-points, spin-polarised): 40 s (bands at 25 k-points) and 41 s (bands at 80 k-points) on 16 vCPUs.", "Our DFT code, r²SCAN finite-difference Γ-point phonons with their ground state (28 atoms, 98 k-points, spin-polarised): 1.9 h on 16 vCPUs (Intel Xeon).", "Our DFT code, r²SCAN single point with Berry-phase polarisation, 51 runs (28 atoms, 7×7×7 k-mesh, spin-polarised): 4.0 to 16 min each on 16 vCPUs, summing to 6.5 h.", "Our DFT code, HSE06 single point (28 atoms, 30 k-points, spin-polarised): 65 s on 16 vCPUs (AMD EPYC).", "Our DFT code, HSE06 DFPT permittivity and Born charges with their ground state (28 atoms, 30 k-points, spin-polarised): 31 min on 32 vCPUs (Intel Xeon).", "Our DFT code, PBEsol+U single point, 2 runs (28 atoms, 32 k-points, spin-polarised): 16 to 22 s each on 4 vCPUs (AMD EPYC).", "Our DFT code, PBEsol+U single point (28 atoms, 160 k-points, spin-polarised): 44 s on 16 vCPUs (Intel Xeon).", "Our DFT code, PBEsol+U search for the lowest filling of the orbitals (28 atoms, 15 k-points, spin-polarised, light settings): 26 s on 4 vCPUs (AMD EPYC).", "Our DFT code, PBEsol+U relaxation (28 atoms, 32 k-points, spin-polarised, 6 steps): 70 s on 16 vCPUs (Intel Xeon).", "Our DFT code, PBEsol+U single point with band energies, 2 runs (28 atoms, 160 k-points, spin-polarised): 21 s (bands at 25 k-points) and 31 s (bands at 80 k-points) on 16 vCPUs (AMD EPYC).", "Our DFT code, PBEsol+U DFPT Γ-point phonons, permittivity and Born charges with their ground state (28 atoms, 64 k-points, 64-point k-mesh for the field's response in a reduced basis, spin-polarised): 74 min on 16 vCPUs (AMD EPYC).", "Together these used 173 vCPU-hours."]}}